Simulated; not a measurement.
{"formula": "K2Sn2S5", "space_group": "C2/c", "property": "relaxed structure and ground state", "method": {"name": "revPBE+D3", "program": "dft", "in_general": "The crystal is relaxed with density functional theory in a plane-wave PAW code, using revPBE+D3, with spin. That is revPBE, a GGA functional, with the D3(BJ) correction for dispersion forces. DFT starts from a learned potential's guess (PET-MAD or PET-OMat) where that lies near the starting structure, and from the starting structure too where the guess goes far. A few collinear magnetic orders are tried wherever a moment survives, and the relaxation keeps the starting symmetry unless such an order lowers it. All this is at 0 K, for perfectly ordered crystals, without zero-point energy, spin–orbit coupling or a Hubbard U."}, "values": {"volume_Å3_per_atom": 25.83, "density_g_per_cm3": 3.4, "formation_energy_eV_per_atom": -0.852, "band_gap_eV": 1.57, "least_direct_gap_eV": 1.79, "magnetic_order": "none"}, "structure": {"cell": {"a": 10.947, "b": 7.68, "c": 11.614, "beta": 107.77}, "sites": [["K", "8f", 0.223, 0.1637, 0.3175], ["Sn", "8f", 0.0931, 0.3405, 0.941], ["S", "4e", 0, 0.8282, 0.25], ["S", "8f", 0.0205, 0.3682, 0.1212], ["S", "8f", 0.1943, 0.045, 0.0398]], "relaxed_in": "revPBE+D3", "starting_structure": "a calculated one from the Materials Project", "before_relaxation": {"space_group": "C2/c", "cell": {"a": 11.124, "b": 7.84, "c": 11.684, "beta": 108.38}, "sites": [["K", "8f", 0.2193, 0.165, 0.3168], ["Sn", "8f", 0.0939, 0.3439, 0.9422], ["S", "4e", 0, 0.8164, 0.25], ["S", "8f", 0.0191, 0.3687, 0.1175], ["S", "8f", 0.1964, 0.0512, 0.0379]]}}, "notes_on_the_results": {"notes": ["Relaxed K₂Sn₂S₅: space group C2/c, 18 atoms in the primitive cell, 25.83 Å³ per atom, 3.40 g/cm³", "Neighbours: K has 8 S at 3.08 to 3.59 Å [1 more S at 4.01 Å]. Sn has 5 S at 2.43 to 2.63 Å [SnS₅ trigonal bipyramid]. S1 has 2 Sn at 2.50 Å (118° apart) and 4 K (2 at 3.47 and 2 at 3.59 Å). S2 has 2 Sn at 2.46 and 2.55 Å (95° apart) and 3 K (1 at 3.08, 1 at 3.35 and 1 at 3.51 Å). S3 has 2 Sn at 2.43 and 2.63 Å (90° apart) and 3 K (1 at 3.14, 1 at 3.27 and 1 at 3.35 Å). The shortest Sn–Sn distance is 3.57 Å and K–Sn 3.83 Å.", "Formation energy: −0.852 eV per atom, from bcc K (space group Im-3m), white Sn (space group I4_1/amd; revPBE+D3 puts this form 96 meV per atom lower than grey Sn) and orthorhombic S₈ (space group Fddd).", "Magnetism: no moments survive from a start with parallel spins.", "Band gap (revPBE+D3): 1.57 eV, indirect, from the zone-boundary point k = (1, 0, 0) to Γ. The least direct gap is 1.79 eV, at a point near k = (0, 0.25, 0). Here k is in the reciprocal axes of the conventional cell."]}, "run_times": {"this_calculation": ["revPBE+D3 single point, 2 runs (18 atoms): 13 s (24 k-points, spin-polarised) and 13 s (96 k-points) on 4 vCPUs (AMD EPYC).", "revPBE+D3 relaxation (18 atoms, 24 k-points, 7 steps): 15 s on 4 vCPUs (AMD EPYC).", "revPBE+D3 single point with band energies (18 atoms, 24 k-points, bands at 51 k-points): 27 s on 16 vCPUs (Intel Xeon).", "revPBE+D3 single point with band energies (18 atoms, 24 k-points, bands at 18 k-points): 9 s on 4 vCPUs (AMD EPYC).", "s-dftd3, D3 dispersion energies at several volumes (18 atoms): 1 s on 4 vCPUs (AMD EPYC).", "Together these used 11 vCPU-minutes."]}}